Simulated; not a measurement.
{"formula": "SrCaB5O9Cl·H2O", "space_group": "P1", "property": "electronic permittivity and Born charges", "method": {"name": "HSE06 perturbation theory, with the ions held, on the structure from r²SCAN", "program": "dft", "known_error": "In our tests of HSE06 on 19 crystals without moments, the electronic permittivity was typically 2% from the measured one, and at worst 35% too low, but no tested crystal was molecular or hydrogen-bonded."}, "notes": ["The indices and the reflectance, at normal incidence, hold well below the gap and above the vibrations, and the polarisability is by Clausius and Mossotti's relation. A single permittivity is a mean over directions, and the single index and the reflectance follow from the mean electronic permittivity. The principal indices are listed lowest first, and the birefringence is their spread.", "Tensors have x along a and y in the plane of a and b, and a Born tensor is that of the atom at its site's listed position, with a row for each direction of the field. An element's sites are numbered in the structure's order.", "The structure's stability wasn't tested in HSE06.", "The remaining notes are on the crystal's structure and ground state.", "The gap in r²SCAN is typically 20 to 30% too narrow, by our tests."], "values": {"electronic_permittivity": 2.7, "refractive_index": 1.64, "principal_refractive_indices": [1.633, 1.635, 1.664], "birefringence": 0.031, "reflectance_below_the_gap": 0.059, "electronic_polarisability_Å3_per_formula_unit": 18.0, "electronic_permittivity_tensor": [[2.76, -0.03, -0.01], [-0.03, 2.68, 0], [-0.01, 0, 2.67]], "born_charges_e": [{"site": "Sr", "mean": 2.56, "tensor": [[2.82, 0, -0.07], [-0.04, 2.28, 0.05], [-0.06, 0.08, 2.59]]}, {"site": "Ca", "mean": 2.44, "tensor": [[2.54, 0, -0.11], [-0.02, 2.5, -0.04], [-0.05, 0.01, 2.28]]}, {"site": "H1", "mean": 0.57, "tensor": [[0.94, -0.04, -0.09], [0.02, 0.4, 0.01], [-0.13, 0.02, 0.39]]}, {"site": "H2", "mean": 0.61, "tensor": [[0.4, -0.14, 0.1], [-0.12, 0.91, -0.26], [0.09, -0.27, 0.51]]}, {"site": "B1", "mean": 2.16, "tensor": [[2.5, -0.13, 0.15], [-0.24, 2.85, 0.25], [0.21, 0.33, 1.12]]}, {"site": "B2", "mean": 2.54, "tensor": [[2.46, 0.31, -0.04], [0.14, 2.44, -0.03], [0.23, -0.04, 2.71]]}, {"site": "B3", "mean": 2.19, "tensor": [[2.39, -0.43, -0.05], [-0.52, 1.32, 0.11], [-0.2, 0.01, 2.86]]}, {"site": "B4", "mean": 2.36, "tensor": [[2.37, -0.18, 0.34], [-0.15, 2.27, -0.12], [0.15, -0.11, 2.44]]}, {"site": "B5", "mean": 2.5, "tensor": [[2.61, -0.15, -0.17], [0.23, 2.51, 0.15], [-0.13, 0.08, 2.37]]}, {"site": "O1", "mean": -1.7, "tensor": [[-1.66, -0.25, 0], [-0.23, -2.34, -0.3], [-0.09, -0.38, -1.09]]}, {"site": "O2", "mean": -1.78, "tensor": [[-2.27, -0.15, 0.44], [-0.24, -1.52, 0.29], [0.4, 0.25, -1.54]]}, {"site": "O3", "mean": -1.77, "tensor": [[-1.43, -0.06, -0.16], [-0.04, -1.01, -0.2], [-0.08, -0.07, -2.87]]}, {"site": "O4", "mean": -1.66, "tensor": [[-2.09, 0.39, -0.16], [0.42, -1.95, 0.05], [-0.2, 0.13, -0.96]]}, {"site": "O5", "mean": -1.72, "tensor": [[-1.65, 0.13, -0.25], [0.13, -1.09, 0.37], [-0.19, 0.31, -2.42]]}, {"site": "O6", "mean": -1.76, "tensor": [[-2.25, -0.13, -0.2], [-0.08, -1.48, -0.12], [-0.3, -0.14, -1.55]]}, {"site": "O7", "mean": -1.76, "tensor": [[-1.92, 0.3, 0.27], [0.29, -1.35, -0.2], [0.35, -0.08, -2.01]]}, {"site": "O8", "mean": -1.72, "tensor": [[-2.01, 0.42, -0.05], [0.42, -1.65, 0.19], [-0.04, 0.2, -1.52]]}, {"site": "O9", "mean": -1.17, "tensor": [[-1.21, 0.09, -0.01], [0.03, -1.21, 0.07], [0, 0.03, -1.1]]}, {"site": "O10", "mean": -1.73, "tensor": [[-1.42, -0.05, -0.04], [-0.11, -2.7, -0.35], [-0.05, -0.44, -1.06]]}, {"site": "Cl", "mean": -1.15, "tensor": [[-1.13, 0.07, 0.1], [0.1, -1.17, 0.06], [0.09, 0.06, -1.17]]}]}, "structure": {"cell": {"a": 6.384, "b": 6.463, "c": 6.602, "alpha": 76.87, "beta": 61.28, "gamma": 60.75}, "sites": [["Sr", "1a", -0.0085, 0.0192, -0.0017], ["Ca", "1a", 0.6705, 0.5347, 0.4598], ["H", "1a", 0.1168, 0.4171, 1.0094], ["H", "1a", 0.8805, 0.5882, -0.0495], ["B", "1a", 0.1889, 0.4231, 0.4506], ["B", "1a", 0.3235, 0.0135, 0.3416], ["B", "1a", 0.5355, 0.9667, 0.89], ["B", "1a", 0.569, 0.0933, 0.4929], ["B", "1a", 0.9751, 0.8628, 0.5511], ["O", "1a", 0.1272, 0.2626, 0.4169], ["O", "1a", 0.2232, 0.853, 0.5085], ["O", "1a", 0.3546, 0.9812, 0.1133], ["O", "1a", 0.4194, 0.3521, 0.4667], ["O", "1a", 0.4331, 0.0264, 0.7319], ["O", "1a", 0.5803, 0.9601, 0.3308], ["O", "1a", 0.8051, 0.8834, 0.8151], ["O", "1a", 0.829, 0.062, 0.4409], ["O", "1a", 0.9358, 0.4496, 0.0447], ["O", "1a", 0.9959, 0.6497, 0.4811], ["Cl", "1a", 0.4663, 0.4813, 0.9254]], "relaxed_in": "r²SCAN", "starting_structure": "a measured one from the Crystallography Open Database"}, "ground_state": {"method": "r²SCAN", "program": "dft", "energy_above_hull_meV_per_atom": 0, "magnetic_order": "none"}, "run_times": {"this_property": ["HSE06 single point (20 atoms, 3×3×3 k-mesh): 18 s on 16 vCPUs (Intel Xeon).", "HSE06 DFPT permittivity and Born charges with their ground state (20 atoms, 3×3×3 k-mesh, further k-points of its own for the field's response): 90 s on 16 vCPUs (Intel Xeon).", "Together these used 29 vCPU-minutes."]}}